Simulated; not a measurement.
{"property": "hyperfine couplings of a paramagnetic defect, as ESR and ENDOR would see them", "host": "4H-SiC", "formula": "SiC", "defect": "vanadium (V, which isn't a vacancy) on a site of Si next to an interstitial F", "symbol": "V_Si–F_i", "charge": -2, "spin_S": "1", "lies_on": "the hexagonal site of Si", "method": "Every coupling is calculated by DFT, and not measured, in the plane-wave PAW program VASP 6.6.1 (a patched build), with the tensors as in Szász, Hornos, Marsman and Gali (Phys. Rev. B 88, 075202). Each is under its method's name: the screened hybrid HSE06; DD-PBE0, an unscreened hybrid with a share of 1/ε∞ = 0.151 of exact exchange (with ε∞ from r²SCAN in our DFT code); the meta-GGA r²SCAN; or the GGA PBEsol. With less exact exchange a trapped carrier tends to spread further. The cell has 160 sites, on r²SCAN's lattice from our DFT code, with the Γ point alone, a cutoff of 400 eV and the PAW files C, F, Si_GW and V_pv. The starting structure and the spin came from an earlier search over sites, shapes and spins, in r²SCAN and HSE06 in our DFT code. HSE06 relaxed it at that spin, aiming at forces under 0.05 eV/Å. Each method was then made self-consistent at that one structure and spin, from HSE06's orbitals. To show the one k-point's error, which is probably smaller in the hybrids, PBEsol was also run on a 2×2×2 Monkhorst–Pack mesh. The contact term includes VASP's perturbative term for the core's polarisation at C, F and V, which VASP finds with a GGA's potential in every method. It leaves out the frozen core's polarisation at Si. No zero-field splitting is given, since this method can't give one for spins on heavier atoms or on separate anions. The calculation is scalar-relativistic, with no spin–orbit coupling, and so has no g shift and no orbital term. It has no vibrations either. Nuclear spins, moments and abundances are from EasySpin's table, after Stone (IAEA INDC(NDS)-0658 and 0650). For V the quadrupole moment is from Stone's later table (INDC(NDS)-0833).", "lab_check": "For transition-metal guests' own nuclei, the method missed its check against 28 measured couplings: HSE06's median error in a coupling's size was 39%, with 8 within 30%. DD-PBE0's was 39%, r²SCAN's 51% and PBEsol's 48%. Even the 16 d³ and d⁵ ions of V to Fe, which have little orbital moment, were all too small in size in HSE06, by 30 to 57%. The 5 d⁷ and d⁸ ions of Co, Ni and Cu, whose orbital term is left out, were all too large, by 15 to 216%. For nuclei other than transition-metal guests' own, the method passed its check against 73 measured couplings of 45 centres: HSE06's median error in a coupling's size was 7%, with 65 within 30%. DD-PBE0's was 7%, r²SCAN's 10% and PBEsol's 19%. HSE06's median error in 16 measured quadrupole couplings' sizes was 8%, and 58 of 71 centres had the point group of their source's model. Signs weren't checked, and many of the measured values were read from abstracts or from others' tables. Another 8 measured centres have no finished calculation.", "known_error": "In tests in HSE06 on a few centres, the largest coupling of the atom with the most spin changed by up to 7% in a cell twice as large (5 centres, in SiC, AlN, Si₃N₄ and HfO₂), by up to 3% with a higher cutoff and finer grids (9 centres), and by under 1% when relaxed further (10). In the first two of those tests, weaker couplings changed by up to 11% and 6%. All of those were at the Γ point. For five more centres in smaller cells of InGaZnO₄, In₂O₃ and ZnO, three of them at a mean-value point, the higher cutoff and finer grids changed none by over 4%. In narrower gaps the spin reaches further, and the errors are larger: for Se⁺ in Si, in PBEsol, 512 sites on a mesh changed the nearest Si's coupling by about 20%, and a weaker one by over a factor of two. Each PAW file was tested on a few small radicals or free ions, against all-electron X2C in PySCF in the same functional, with the coupling's operator by our own code. Each isotope below has VASP's error in a for the worst test with s-like spin, and for the worst with pure p or d spin, whose a comes from polarisation alone, where there was such a test. Those errors are percentages of the all-electron HSE06 value, and a positive one lies on the side away from zero. With p or d spin, much of r²SCAN's and PBEsol's difference from HSE06 in a is this error in the core's treatment, so b and the atoms' spins compare the functionals more fairly. The field gradients weren't tested in that way. Quadrupole couplings of B, Zn, Ga, Ge and In may be somewhat off. Searching 61 defects again, with three times the random moves, found a lower state at 7 of their 183 stable charges (4%).", "definitions": "Couplings are for H = S·A·I, with the state's whole spin S, and include the sign of the isotope's magnetic moment. The isotropic part a is the contact term. The axial part b is half of the dipolar principal value of largest size, so an axial tensor has a + 2b along its axis and a − b across it. At g = 2, 28.0 MHz splits a line by 1 mT. Vzz is the electric field gradient's principal value of largest size, and η is |Vxx − Vyy|/|Vzz|. In the methods other than HSE06, b and Vzz are from the principal values whose axes lie nearest to HSE06's. An atom's spin is the net spin, in electrons, of all the space that is nearer to it than to any other atom, so a vacancy's is shared among its neighbours. The parts by angular momentum are those within its PAW sphere, which misses much of a diffuse orbital and can take in some of a neighbour's. Places are in Å from the defect's middle. They and the axes are in the Cartesian frame of the primitive cell below. A small v is a vacancy.", "notes": ["Spin lies in the d shell of V. Except in high-spin d⁵ and octahedral d³, the missing orbital term can change its couplings by up to a factor of three, or even their sign."], "structure_in_HSE06": {"in_words": "One F lies between the sites, with 2 Si at 1.86 Å, 1 V at 1.92 Å and 6 C at 2.27 to 2.34 Å. One V lies on a 4-fold site of Si, with 1 F at 1.92 Å and 4 C at 2.03 to 2.09 Å. Those two atoms are 1.92 Å apart.", "atoms_as_element_x_y_z_spin": ["F 0.00 0.90 0.32 0.03", "V 0.00 -0.90 -0.32 1.87", "Si -1.52 1.77 -0.31 0.01", "Si 1.52 1.77 -0.31 0.01", "C 0.00 -2.82 -1.00 0.01", "C -1.71 0.04 -1.03 -0.02", "C 1.71 0.04 -1.03 -0.02", "C 0.00 -0.93 1.77 -0.01", "C -1.60 1.82 1.64 0.00", "C 1.60 1.83 1.64 0.00", "C 0.00 2.77 -1.00 0.00", "Si 0.00 2.68 2.21 0.00", "Si 1.53 0.01 2.23 0.01", "Si -1.53 0.01 2.23 0.01"]}, "spin_on_all_atoms_by_element": {"HSE06": {"C": -0.01, "F": 0.03, "Si": 0.11, "V": 1.87}, "DD-PBE0": {"C": 0.01, "F": 0.04, "Si": 0.14, "V": 1.82}, "r²SCAN": {"C": 0.01, "F": 0.04, "Si": 0.16, "V": 1.8}, "PBEsol": {"C": 0.07, "F": 0.04, "Si": 0.24, "V": 1.65}, "PBEsol on the mesh": {"C": 0.07, "F": 0.04, "Si": 0.23, "V": 1.66}}, "isotopes": {"⁵¹V": {"I": "7/2", "γ/2π_MHz/T": 11.213, "Q_barn": -0.052, "natural_abundance_percent": 99.75, "tests_on_radicals": {"with pure d spin": {"all_electron_a_in_HSE06_MHz": -278, "VASP's_error_percent": {"HSE06": 1, "PBEsol": 5}}}}, "¹⁹F": {"I": "1/2", "γ/2π_MHz/T": 40.078, "natural_abundance_percent": 100.0, "tests_on_radicals": {"with s-like spin": {"all_electron_a_in_HSE06_MHz": 999, "VASP's_error_percent": {"HSE06": -1, "r²SCAN": 7, "PBEsol": 0}}, "with pure p spin": {"all_electron_a_in_HSE06_MHz": 153, "VASP's_error_percent": {"HSE06": 32, "r²SCAN": 205, "PBEsol": 59}}, "VASP's_error_in_b_in_HSE06_percent": 1}}, "²⁹Si": {"I": "1/2", "γ/2π_MHz/T": -8.465, "natural_abundance_percent": 4.6832, "tests_on_radicals": {"with s-like spin": {"all_electron_a_in_HSE06_MHz": -416, "VASP's_error_percent": {"HSE06": 1, "r²SCAN": -5, "PBEsol": 2}}, "with pure p spin": {"all_electron_a_in_HSE06_MHz": -145, "VASP's_error_percent": {"HSE06": 3, "r²SCAN": -15, "PBEsol": 8}}, "VASP's_error_in_b_in_HSE06_percent": -1}}, "¹³C": {"I": "1/2", "γ/2π_MHz/T": 10.708, "natural_abundance_percent": 1.07, "tests_on_radicals": {"with s-like spin": {"all_electron_a_in_HSE06_MHz": 288, "VASP's_error_percent": {"HSE06": 1, "r²SCAN": 9, "PBEsol": 5}}, "with pure p spin": {"all_electron_a_in_HSE06_MHz": 83.2, "VASP's_error_percent": {"HSE06": 5, "r²SCAN": 40, "PBEsol": 19}}, "VASP's_error_in_b_in_HSE06_percent": 3}}}, "about_the_shells": "No symmetry was imposed on the runs. The approximate point group has those of the crystal's operations that keep the nearby atoms within 0.07 Å (0.2 Å in a flexible network, if its bonds match), and the main spins and their couplings within 15%, in HSE06 or on a mesh if one was run. Spins and tensors are averaged over it, since the supercell and its k-point often have less symmetry than the defect. Where they split like nuclei by more than that, the group found is too low. A shell is the nuclei of one element that lie about as far from the defect's middle and whose principal values match within about 5% of the largest, by symmetry or by chance. Its values are their mean, and its place, neighbours and axis are those of one of them. Only the defect's own atoms, those with the most spin and the most strongly coupled are given, and none that lies nearly as close to the defect's image in the next cell. The values are for one frozen structure, whose spin can be gathered on fewer atoms than ESR finds. A real centre that hops or tunnels between like distortions shows their average, and one on another of the host's sites may differ.", "approximate_point_group": "Cs", "shells": [{"nucleus": "⁵¹V", "count": 1, "role": "the defect's own and the one with the most spin in HSE06", "place_Å": "0.00 -0.90 -0.32", "neighbours": "1 F at 1.92 Å and 4 C at 2.03 to 2.09 Å", "spin_on_each_atom": {"HSE06": 1.867, "DD-PBE0": 1.817, "r²SCAN": 1.796, "PBEsol": 1.653, "PBEsol on the mesh": 1.66}, "spin_in_its_sphere_in_HSE06": {"s": 0.015, "p": 0.01, "d": 1.815}, "isotropic_a_MHz": {"HSE06": -75.7, "DD-PBE0": -71.9, "PBEsol": -64.2, "PBEsol on the mesh": -64.4}, "core's_part_of_a_in_HSE06_MHz": -233, "axial_b_MHz": {"HSE06": 7.98, "DD-PBE0": 8.28, "r²SCAN": 7.6, "PBEsol": 9.07, "PBEsol on the mesh": 8.74}, "principal_values_in_HSE06_MHz": [-85.4, -82.0, -59.8], "axis_of_b_in_HSE06": "0.00 0.93 0.36", "quadrupole_coupling_eQVzz/h_MHz": {"HSE06": 11.3, "DD-PBE0": 11.4, "r²SCAN": 11.4, "PBEsol": 11.4, "PBEsol on the mesh": 11.3}, "η_in_HSE06": 0.0}, {"nucleus": "¹⁹F", "count": 1, "role": "the defect's own", "place_Å": "0.00 0.90 0.32", "from_the_nearest_atom_with_the_most_spin_Å": 1.92, "neighbours": "2 Si at 1.86 Å and 1 V at 1.92 Å", "spin_on_each_atom": {"HSE06": 0.034, "DD-PBE0": 0.036, "r²SCAN": 0.035, "PBEsol": 0.04, "PBEsol on the mesh": 0.039}, "spin_in_its_sphere_in_HSE06": {"p": 0.001}, "isotropic_a_MHz": {"HSE06": -5.24, "DD-PBE0": -3.11, "r²SCAN": 6.14, "PBEsol": -3.74, "PBEsol on the mesh": -2.85}, "core's_part_of_a_in_HSE06_MHz": -1.95, "axial_b_MHz": {"HSE06": 5.7, "DD-PBE0": 5.94, "r²SCAN": 5.13, "PBEsol": 6.82, "PBEsol on the mesh": 6.58}, "principal_values_in_HSE06_MHz": [-16.2, 6.15, -5.66]}, {"nucleus": "²⁹Si", "count": 2, "place_Å": "1.52 1.77 -0.31", "from_the_nearest_atom_with_the_most_spin_Å": 3.08, "neighbours": "1 F at 1.86 Å and 4 C at 1.88 to 1.95 Å", "spin_on_each_atom": {"HSE06": 0.01, "DD-PBE0": 0.011, "r²SCAN": 0.012, "PBEsol": 0.014, "PBEsol on the mesh": 0.013}, "spin_in_its_sphere_in_HSE06": {"s": 0.004, "p": 0.005}, "isotropic_a_MHz": {"HSE06": -15.9, "DD-PBE0": -18.0, "r²SCAN": -20.0, "PBEsol": -22.3, "PBEsol on the mesh": -21.0}, "axial_b_MHz": {"HSE06": -1.13, "DD-PBE0": -1.14, "r²SCAN": -1.14, "PBEsol": -1.14, "PBEsol on the mesh": -1.23}, "principal_values_in_HSE06_MHz": [-18.1, -14.9, -14.6], "axis_of_b_in_HSE06": "0.27 0.94 0.21"}, {"nucleus": "²⁹Si", "count": 3, "place_Å": "0.00 -2.68 -2.83", "from_the_nearest_atom_with_the_most_spin_Å": 3.08, "neighbours": "4 C at 1.84 to 1.89 Å", "spin_on_each_atom": {"HSE06": 0.01, "DD-PBE0": 0.012, "r²SCAN": 0.013, "PBEsol": 0.016, "PBEsol on the mesh": 0.015}, "spin_in_its_sphere_in_HSE06": {"s": 0.003, "p": 0.004}, "isotropic_a_MHz": {"HSE06": -14.8, "DD-PBE0": -16.3, "r²SCAN": -18.0, "PBEsol": -19.7, "PBEsol on the mesh": -17.1}, "axial_b_MHz": {"HSE06": -0.83, "DD-PBE0": -0.82, "r²SCAN": -0.82, "PBEsol": -0.77, "PBEsol on the mesh": -0.76}, "principal_values_in_HSE06_MHz": [-16.5, -14.0, -13.9], "axis_of_b_in_HSE06": "0.00 0.10 1.00"}, {"nucleus": "²⁹Si", "count": 2, "place_Å": "-1.57 0.01 -2.84", "from_the_nearest_atom_with_the_most_spin_Å": 3.11, "neighbours": "4 C at 1.82 to 1.90 Å", "spin_on_each_atom": {"HSE06": 0.005, "DD-PBE0": 0.006, "r²SCAN": 0.007, "PBEsol": 0.008, "PBEsol on the mesh": 0.007}, "spin_in_its_sphere_in_HSE06": {"s": 0.003, "p": 0.003, "d": -0.001}, "isotropic_a_MHz": {"HSE06": -11.7, "DD-PBE0": -12.7, "r²SCAN": -14.2, "PBEsol": -15.5, "PBEsol on the mesh": -16.1}, "axial_b_MHz": {"HSE06": -0.7, "DD-PBE0": -0.67, "r²SCAN": -0.64, "PBEsol": -0.55, "PBEsol on the mesh": -0.59}, "principal_values_in_HSE06_MHz": [-13.1, -11.0, -10.9], "axis_of_b_in_HSE06": "0.21 -0.12 0.97"}, {"nucleus": "¹³C", "count": 1, "place_Å": "0.00 -2.82 -1.00", "from_the_nearest_atom_with_the_most_spin_Å": 2.03, "neighbours": "3 Si at 1.83 to 1.84 Å and 1 V at 2.03 Å", "spin_on_each_atom": {"HSE06": 0.013, "DD-PBE0": 0.017, "r²SCAN": 0.017, "PBEsol": 0.025, "PBEsol on the mesh": 0.024}, "spin_in_its_sphere_in_HSE06": {"s": -0.004, "p": -0.014}, "isotropic_a_MHz": {"HSE06": -11.5, "DD-PBE0": -11.2, "r²SCAN": -9.77, "PBEsol": -10.5, "PBEsol on the mesh": -10.5}, "core's_part_of_a_in_HSE06_MHz": 1.28, "axial_b_MHz": {"HSE06": 1.01, "DD-PBE0": 1.0, "r²SCAN": 0.96, "PBEsol": 0.89, "PBEsol on the mesh": 0.9}, "principal_values_in_HSE06_MHz": [-12.7, -12.5, -9.52], "axis_of_b_in_HSE06": "0.00 0.92 0.39"}, {"nucleus": "¹³C", "count": 3, "place_Å": "1.71 0.04 -1.03", "from_the_nearest_atom_with_the_most_spin_Å": 2.08, "neighbours": "3 Si at 1.81 to 1.88 Å and 1 V at 2.08 Å", "spin_on_each_atom": {"HSE06": -0.013, "DD-PBE0": -0.011, "r²SCAN": -0.012, "PBEsol": -0.007, "PBEsol on the mesh": -0.007}, "spin_in_its_sphere_in_HSE06": {"s": -0.004, "p": -0.023}, "isotropic_a_MHz": {"HSE06": -12.1, "DD-PBE0": -11.3, "r²SCAN": -10.6, "PBEsol": -10.1, "PBEsol on the mesh": -10.3}, "core's_part_of_a_in_HSE06_MHz": 2.2, "axial_b_MHz": {"HSE06": -0.15, "DD-PBE0": -0.16, "r²SCAN": -0.24, "PBEsol": -0.23, "PBEsol on the mesh": -0.22}, "principal_values_in_HSE06_MHz": [-12.4, -12.0, -11.8], "axis_of_b_in_HSE06": "0.84 -0.41 -0.35"}, {"nucleus": "²⁹Si", "count": 2, "place_Å": "3.10 -0.87 -0.33", "from_the_nearest_atom_with_the_most_spin_Å": 3.1, "neighbours": "4 C at 1.81 to 1.91 Å", "spin_on_each_atom": {"HSE06": 0.005, "DD-PBE0": 0.006, "r²SCAN": 0.007, "PBEsol": 0.008, "PBEsol on the mesh": 0.007}, "spin_in_its_sphere_in_HSE06": {"s": 0.002, "p": 0.003, "d": -0.001}, "isotropic_a_MHz": {"HSE06": -10.1, "DD-PBE0": -10.7, "r²SCAN": -11.9, "PBEsol": -11.7, "PBEsol on the mesh": -11.4}, "axial_b_MHz": {"HSE06": -0.7, "DD-PBE0": -0.67, "r²SCAN": -0.65, "PBEsol": -0.57, "PBEsol on the mesh": -0.59}, "principal_values_in_HSE06_MHz": [-11.5, -9.43, -9.33], "axis_of_b_in_HSE06": "0.93 -0.29 0.22"}], "agreement_between_methods": {"about": "Each is against HSE06. The overlap is 1 − Σ|s − s′|/Σ(|s| + |s′|) over all atoms, and is 1 where their spins are the same. The counts and the mean are over the shells above that have a principal value of 5 MHz or more in HSE06, and the mean is of the changes' sizes, in the principal value whose axis lies nearest to that of HSE06's largest.", "DD-PBE0": {"overlap_of_the_atoms'_spins": 0.98, "shells_with_the_same_sign_of_a": "8 of 8", "same_strongest_shell": true, "mean_change_in_the_largest_principal_value_percent": 7}, "r²SCAN": {"overlap_of_the_atoms'_spins": 0.97, "shells_with_the_same_sign_of_a": "7 of 8", "same_strongest_shell": true, "mean_change_in_the_largest_principal_value_percent": 31}, "PBEsol": {"overlap_of_the_atoms'_spins": 0.9, "shells_with_the_same_sign_of_a": "8 of 8", "same_strongest_shell": true, "mean_change_in_the_largest_principal_value_percent": 17}}, "host_crystal": {"space_group": "P6_3mc", "primitive_cell_Å": ["3.0779 0.0000 0.0000", "-1.5390 2.6655 0.0000", "0.0000 0.0000 10.0772"], "supercell_matrix": [[0, 4, 0], [2, -1, -1], [-5, -2, 0]], "nearest_image_Å": 12.3}, "run_times": ["a rough start in PBEsol or PBEsol+U, an HSE06 relaxation, and the couplings in HSE06 and then in the three other methods, and in PBEsol on a mesh, in VASP (161 atoms): 3,344 s on 16 vCPUs (AMD EPYC)."]}